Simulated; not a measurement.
{"formula": "HgGa2S4", "space_group": "I-4", "property": "relaxed structure and ground state", "method": {"name": "LAK", "program": "VASP 6.6.1", "in_general": "The crystal is relaxed with density functional theory in VASP, a plane-wave PAW code, using LAK, a meta-GGA functional, with spin. DFT starts from a learned potential's guess (PET-MAD or PET-OMat) where that lies near the starting structure, and from the starting structure too where the guess goes far. A few collinear magnetic orders are tried wherever a moment survives, and the relaxation keeps the starting symmetry unless such an order lowers it. All this is at 0 K, for perfectly ordered crystals, without zero-point energy, spin–orbit coupling, a Hubbard U or long-range dispersion forces. VASP gives the energies, forces and stresses, and our own optimiser moves the atoms and the cell, with the stress corrected for the finite cutoff."}, "structure": {"cell": {"a": 5.668, "c": 10.387}, "sites": [["Hg", "2a", 0, 0, 0], ["Ga", "2b", 0, 0, 0.5], ["Ga", "2c", 0, 0.5, 0.25], ["S", "8g", 0.2318, 0.2225, 0.6359]], "relaxed_in": "LAK", "starting_structure": "a measured one from the Crystallography Open Database", "before_relaxation": {"space_group": "I-4", "cell": {"a": 5.511, "c": 10.239}, "sites": [["Hg", "2a", 0, 0, 0], ["Ga", "2b", 0, 0, 0.5], ["Ga", "2c", 0, 0.5, 0.25], ["S", "8g", 0.2282, 0.2325, 0.6374]]}}, "values": {"volume_Å3_per_atom": 23.84, "density_g_per_cm3": 4.66, "formation_energy_eV_per_atom": -0.676, "band_gap_eV": 2.21, "least_direct_gap_eV": 2.21, "magnetic_order": "none"}, "measured": ["Measured at an unlisted temperature: a = 5.511 Å and c = 10.239 Å (Schwer and Krämer, Zeitschrift für Kristallographie 190, 103, 1990; COD 8104319). The relaxed volume is 7.3% larger. In the measured cell, the relaxed fractional coordinates put every atom within 0.07 Å of its measured place."], "notes_on_the_results": {"notes": ["Relaxed HgGa₂S₄: space group I-4, 7 atoms in the primitive cell, 23.84 Å³ per atom, 4.66 g/cm³", "Neighbours: Hg has 4 S at 2.60 Å [HgS₄ tetrahedron, angles 107 to 114°]. Ga1 has 4 S at 2.30 Å [GaS₄ tetrahedron, angles 104 to 112°]. Ga2 has 4 S at 2.30 Å [GaS₄ tetrahedron, angles 105 to 118°]. S has 2 Ga at 2.30 Å (113° apart) and 1 Hg at 2.60 Å. The shortest Hg–Ga distance is 3.84 Å and Ga–Ga 3.84 Å.", "Formation energy: −0.676 eV per atom, from fcc Hg (space group Fm-3m, not its usual form), α-Ga (space group Cmce) and orthorhombic S₈ (space group Fddd).", "Magnetism: no moments survive from a start with parallel spins.", "Band gap (LAK): 2.21 eV, direct, at Γ."]}, "run_times": {"this_calculation": ["VASP, LAK single point, 2 runs (7 atoms): 1.8 min (32 k-points, spin-polarised, light settings) and 2.9 min (128 k-points) on 4 vCPUs (Intel Xeon).", "The learned potential PET-OMat, finite-difference Hessian to precondition DFT's relaxation (7 atoms): 9 s on 4 vCPUs (Intel Xeon).", "VASP, LAK relaxation (7 atoms, 32 k-points, 3 steps): 3.6 min on 4 vCPUs (Intel Xeon).", "VASP, LAK single point with band energies (7 atoms, 4×4×4 k-mesh, bands at 80 k-points): 6.8 min on 4 vCPUs (Intel Xeon).", "Together these used 61 vCPU-minutes."]}}